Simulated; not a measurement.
{"formula": "Dy2O3", "space_group": "Ia-3", "property": "relaxed structure and ground state", "method": {"name": "r²SCANh", "program": "our DFT code", "in_general": "The crystal is relaxed with density functional theory in our DFT code, a plane-wave PAW code, using r²SCANh, a hybrid of r²SCAN with a tenth of exact exchange, with spin. DFT starts from a learned potential's guess (PET-MAD or PET-OMat) where that lies near the starting structure, and from the starting structure too where the guess goes far. A few collinear magnetic orders are tried wherever a moment survives, and the relaxation keeps the starting symmetry unless such an order lowers it. All this is at 0 K, for perfectly ordered crystals, without zero-point energy, spin–orbit coupling, a Hubbard U or long-range dispersion forces. Here r²SCAN relaxes each crystal first and searches its magnetic orders. r²SCANh then relaxes it again on a coarser k-mesh, and its energy is corrected to the usual mesh by the change that r²SCAN shows between the two. That leaves an error of about 2 meV per atom in an insulator, and up to 20 in a metal. Where both functionals give a crystal no moments and a gap of over 0.15 eV, and r²SCAN shows that the coarser mesh displaces its structure, that is corrected in the same way.", "caveats": ["Holding 4f in the core can leave false steps in formation energy against La and Lu, which keep it in the valence. We haven't measured them in r²SCANh. A frozen 4f shell overstates the lanthanides' contraction. In our r²SCAN tests against measured cells, insulators' volumes were typically 2% too large with Pr or Nd and 1 to 2% too small with Dy to Tm, against 0.5% too large with Y, La or Lu.", "Our PAW files hold the 4f electrons of Dy in the core, as those of a trivalent ion, so its 4f moments and levels are left out unless a method treats that shell by name."]}, "notes": ["Dy is calculated as trivalent, with its 4f electrons held in the core, so their moment and levels are left out. Its PAW file is pslibrary's, regenerated by Quantum ESPRESSO 7.5's atomic code with an added f projector that was set by agreement with VASP.", "Holding 4f in the core can leave false steps in formation energy against La and Lu, which keep it in the valence. We haven't measured them in r²SCANh. A frozen 4f shell overstates the lanthanides' contraction. In our r²SCAN tests against measured cells, insulators' volumes were typically 2% too large with Pr or Nd and 1 to 2% too small with Dy to Tm, against 0.5% too large with Y, La or Lu."], "structure": {"cell": {"a": 10.582}, "sites": [["Dy", "8a", 0, 0, 0], ["Dy", "24d", 0.2824, 0, 0.25], ["O", "48e", 0.0987, 0.1409, 0.6296]], "relaxed_in": "r²SCANh", "starting_structure": "a calculated one from the Materials Project", "before_relaxation": {"space_group": "Ia-3", "cell": {"a": 10.665}, "sites": [["Dy", "8a", 0, 0, 0], ["Dy", "24d", 0.2821, 0, 0.25], ["O", "48e", 0.0989, 0.1411, 0.6293]]}}, "values": {"volume_Å3_per_atom": 14.81, "density_g_per_cm3": 8.36, "formation_energy_eV_per_atom": -3.923, "band_gap_eV": 5.31, "least_direct_gap_eV": 5.33, "magnetic_order_without_4f_moments": "none"}, "notes_on_the_results": {"notes": ["Relaxed Dy₂O₃: space group Ia-3, 40 atoms in the primitive cell, 14.81 Å³ per atom, 8.36 g/cm³", "Neighbours: Dy1 has 6 O at 2.28 Å [DyO₆ octahedron, angles 80 to 100°]. Dy2 has 6 O (2 at 2.24, 2 at 2.26 and 2 at 2.33 Å). O has 4 Dy at 2.24 to 2.33 Å. The shortest Dy–Dy distance is 3.51 Å.", "Formation energy: −3.923 eV per atom, from hcp Dy (space group P6_3/mmc, with weak ferromagnetic 5d moments in r²SCANh) and O₂ molecules.", "Magnetism: no moments. Dy's 4f moment is left out, since its 4f electrons are held in the core.", "r²SCAN had relaxed the crystal to 14.88 Å³ per atom.", "Band gap (r²SCANh): 5.31 eV, indirect, from a point near k = (0.5, 0, 0) to Γ. At their nearest, the two edges' k-points lie 0.30 Å⁻¹ apart. The least direct gap is 5.33 eV, at Γ. On this structure r²SCAN's gap is 4.51 eV, and its least direct gap is 4.54 eV. Here k is in the reciprocal axes of the conventional cell."]}, "run_times": {"this_calculation": ["The learned potential PET-OMat, first guess at the structure, which DFT may not use (40 atoms): 10 s on 4 vCPUs (Intel Xeon).", "Our DFT code, r²SCAN single point, 3 runs (40 atoms): from 7 s (3×3×3 k-mesh, spin-polarised) to 8 s (4×4×4 k-mesh) on 16 vCPUs (AMD EPYC), summing to 22 s.", "Our DFT code, r²SCAN single point (40 atoms, 2×2×2 k-mesh): 15 s on 4 vCPUs (AMD EPYC).", "Our DFT code, r²SCAN relaxation (40 atoms, 3×3×3 k-mesh, 6 steps): 13 s on 16 vCPUs (AMD EPYC).", "Our DFT code, r²SCANh relaxation (40 atoms, 2×2×2 k-mesh, 4 steps): 4.8 min on 16 vCPUs (AMD EPYC).", "Our DFT code, r²SCAN single point with band energies, 2 runs (40 atoms, 3×3×3 k-mesh): 7 s (bands at 12 k-points) and 11 s (bands at 26 k-points) on 16 vCPUs (AMD EPYC).", "Our DFT code, r²SCANh single point with band energies (40 atoms, 2×2×2 k-mesh, bands at 1 k-point): 81 s on 16 vCPUs (AMD EPYC).", "Together these used 1.9 vCPU-hours."]}}